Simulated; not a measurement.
{"formula": "ThI3Cl", "space_group": "C2/m", "property": "refractive index and optical absorption", "method": {"name": "r²SCAN+rVV10 by independent particles, moved to HSE06's gap, without excitons, local fields, phonons or spin–orbit coupling", "program": "dft", "known_error": "In our tests on 54 crystals with direct gaps over 1.2 eV, it missed the refractive index measured below the gap by 3% on average, while Abbe numbers were about a quarter too high, and absorption near the edge was often only half the measured."}, "notes": ["Local fields would lower the index and the absorption most for light polarised perpendicular to its layers. In our tests on four layered semiconductors, that index less the one within the layers was 0.2 to 0.6 too high, so a large birefringence may be half the real one, and a small one many times too small or of the wrong sign. If p, d or f levels of I form a band edge, spin–orbit coupling mixes them, which can brighten a weak or forbidden transition, though not one that parity forbids, and can shrink the spread between polarisations.", "The onsets share the error of HSE06's gap. In our tests on 150 semiconductors to which it gave 1 to 4 eV, HSE06 missed the measured gap by 0.3 eV on average, and was up to about 1 eV too narrow in ionic ones.", "Coordinates of k are in the reciprocal axes of the conventional cell.", "The remaining notes are on the crystal's structure and ground state.", "The gap of a halide in r²SCAN+rVV10 is typically 25 to 35% too narrow, by our tests.", "With spin–orbit coupling a gap in r²SCAN+rVV10 is usually too narrow, so it needn't be nearer the real one than the gap without."], "caution": "Some of these results are doubtful; see the notes after them.", "structure": {"cell": {"a": 11.418, "b": 9.696, "c": 7.701, "beta": 99.55}, "sites": [["Th", "4i", 0.1874, 0, 0.4428], ["I", "4i", 0.3069, 0, 0.1312], ["I", "8j", 0.1216, 0.3088, 0.3247], ["Cl", "4i", 0.0565, 0, 0.7176]], "relaxed_in": "r²SCAN+rVV10", "starting_structure": "a calculated one, made by putting other elements into a structure from the Materials Project or the Crystallography Open Database and relaxing it with the learned potential PET-OMat"}, "values": {"refractive_index_at_long_wavelengths": 2.07, "electronic_permittivity": 4.3, "refractive_index_at_589_nm": 2.17, "refractive_index_at_589_nm_by_polarisation": {"at 41° from a": 2.1, "at 32° from c": 2.14, "along b": 2.26}, "birefringence_at_long_wavelengths": 0.13, "birefringence_at_589_nm": 0.161, "abbe_number": 15, "onset_of_direct_absorption_at_1_per_μm_eV": 3.64, "onset_above_band_gap_eV": 0.23, "onset_of_direct_absorption_at_10_per_μm_eV": 3.87, "direct_absorption_at_589_nm_per_μm": 0, "efficiency_of_an_ideal_solar_cell_0.5_μm_thick_by_direct_absorption_percent": 0.8}, "ground_state": {"method": "r²SCAN+rVV10", "program": "dft", "energy_above_hull_meV_per_atom": 59, "magnetic_order": "none"}, "notes_on_the_results": {"notes": ["Every transition is moved up by 0.76 eV, which makes the least direct gap 3.53 eV, as in HSE06. The band gap in HSE06 is 3.41 eV, and without phonons nothing is absorbed between the two.", "The transition across r²SCAN+rVV10's least direct gap, at a point near k = (0.08, 0, 0.07), is forbidden or nearly so: its Kane energy 2|p|²/m is under 0.01 eV. The first transition at that point whose mean Kane energy is 1 eV or more lies 0.90 eV higher.", "Some polarisation reaches 1 per μm at 3.61 eV, and at 3.78 eV all of them do, a spread of 0.17 eV. The first polarisation lies along b and the last along c, 90° apart.", "Up to 11 eV, the mean ε₂, smoothed by 0.1 eV, has peaks of 4.6 at 4.8 eV, 5.5 at 7.5 eV and 4.8 at 9.1 eV.", "Spin–orbit coupling, which is left out, narrows the least direct gap by 0.09 eV, and may move the onsets by as much.", "The remaining notes are on the crystal's structure and ground state.", "The crystal lies 59 meV per atom above another structure of this formula, one from our own calculations in space group P2_1/c."]}, "run_times": {"this_property": ["HSE06 single point with band energies (10 atoms, 3×3×3 k-mesh, bands at 10 k-points): 34 s on 16 vCPUs (AMD EPYC).", "r²SCAN+rVV10 single point with independent-particle optics (10 atoms, 45 k-points, 164 bands, k·p interpolation between the k-points): 86 s on 4 vCPUs (AMD EPYC).", "r²SCAN+rVV10 single point with independent-particle optics (10 atoms, 45 k-points, 1 k-point for the optics, 51 empty bands): 29 s on 4 vCPUs (AMD EPYC).", "Together these used 17 vCPU-minutes."]}}